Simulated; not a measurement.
{"formula": "TiMoP", "space_group": "P-62m", "property": "relaxed structure and formation energy", "method": {"name": "r²SCAN", "program": "dft", "known_error": "On compounds other than oxides and halides in our tests, it missed measured formation enthalpies by 0.06 eV per atom and volumes by 1.6% on average. Its competing phases and elements may have used one too. Put on one zero, their energies agreed within 0.13 meV per atom in nine of ten, but about one magnetic run in fifty ended in another state."}, "notes": ["A learned potential took the relaxation's first steps, and DFT finished it. No distortion of lower symmetry was looked for, except any that an order of spins or orbitals brings, so the crystal may be unstable against one.", "The hull is built from a list of measured and predicted phases of these elements, in the same method. Most of those were relaxed by a learned potential and then loosely by DFT, which in a few left the potential's cell as it was.", "In our tests the cohesive energies of 22 transition metals missed by 0.4 eV per atom on average, and a compound carries its elements' errors in proportion.", "The states at the Fermi level are averaged over about 0.1 eV.", "A label such as P1 counts that element's sites, in the structure's order.", "The formation energy is relative to ω-Ti (lower in r²SCAN than its usual form), bcc Mo and black P (measured enthalpies usually start from red P or else from white P, which lies higher).", "Our list of phases has no other structure of this formula, so none was compared."], "structure": {"cell": {"a": 6.717, "c": 3.286}, "sites": [["Ti", "3f", 0.4028, 0, 0], ["Mo", "3g", 0.7414, 0, 0.5], ["P", "1a", 0, 0, 0], ["P", "2d", "1/3", "2/3", 0.5]], "relaxed_in": "r²SCAN", "before_relaxation": {"source": "a calculated one, made by putting other elements into a structure from the Materials Project or the Crystallography Open Database and relaxing it with the learned potential PET-OMat", "space_group": "P-62m", "cell": {"a": 6.731, "c": 3.307}, "sites": [["Ti", "3f", 0.4049, 0, 0], ["Mo", "3g", 0.7415, 0, 0.5], ["P", "1a", 0, 0, 0], ["P", "2d", "1/3", "2/3", 0.5]]}}, "values": {"formation_energy_eV_per_atom": -0.993, "energy_above_hull_meV_per_atom": 0, "cohesive_energy_eV_per_atom": 5.56, "band_gap_eV": 0.0, "states_at_fermi_level_per_eV_per_atom": 0.34, "unenhanced_sommerfeld_coefficient_mJ_per_K2_per_mol_of_atoms": 0.81, "density_g_per_cm3": 6.78, "volume_Å3_per_atom": 14.27, "magnetic_order": "none", "dimensions_of_bonding": 3, "is_polar": false, "nearest_neighbours_Å": {"Mo–P": 2.39, "Ti–P": 2.62}, "neighbours": {"Ti": "5 P (4 at 2.62 and 1 at 2.71 Å), 6 Mo (2 at 2.81 and 4 at 2.89 Å) and 2 Ti at 3.29 Å", "Mo": "4 P (2 at 2.39 and 2 at 2.53 Å), 6 Ti (2 at 2.81 and 4 at 2.89 Å) and 4 Mo (2 at 3.01 and 2 at 3.29 Å)", "P1": "6 Mo at 2.39 Å and 3 Ti at 2.71 Å [PMo₆Ti₃ tricapped trigonal prism]", "P2": "3 Mo at 2.53 Å and 6 Ti at 2.62 Å"}, "lowest_mixture_of_other_formulas": [{"formula": "TiP", "space_group": "P6_3/mmc", "share_of_atoms": 0.667, "formation_energy_eV_per_atom": -1.314, "structure_is_from": "the Materials Project"}, {"formula": "Mo", "share_of_atoms": 0.333}], "energy_above_that_mixture_meV_per_atom": -117}, "notes_on_the_results": {"notes": ["Through its 5 P, Ti shares edges with 6 Ti and 6 Mo, and corners with 10 Ti (Ti–P–Ti 120 to 134°) and 6 Mo. Through its 4 P, Mo shares edges with 6 Ti and 2 Mo, and corners with 6 Ti and 10 Mo (Mo–P–Mo 87 to 137°).", "The relaxed crystal is itself among the listed phases, one built by analogy with a form of TiCrP.", "No lower state came from starting with parallel spins."]}, "run_times": {"relaxation_and_ground_state": ["r²SCAN single point, 5 runs (9 atoms): from 7 s (297 k-points, light settings) to 20 s (960 k-points) on 4 vCPUs (AMD EPYC), summing to 71 s.", "r²SCAN relaxation (9 atoms, 432 k-points, 6 steps): 36 s on 4 vCPUs (AMD EPYC).", "r²SCAN single point with band energies (9 atoms, 432 k-points, bands at 162 k-points): 31 s on 4 vCPUs (AMD EPYC).", "Together these used 9.2 vCPU-minutes."]}}